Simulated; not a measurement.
{"title": "Nb dissolved in HfN", "series": ["Guests in HfN, between the sites", "Guests in HfN, on the Hf site", "Nb in conducting nitrides, between the sites", "Nb in conducting nitrides, on a metal's site"], "method": "Plane-wave PAW DFT in our DFT code, in a neutral periodic cell of the ideal crystal, of fixed size, at 0 K, with no zero-point energy or spin–orbit coupling. The learned potential PET-OMat-S 1.0 proposed starting structures, and gives none of the values. r²SCAN relaxed them with quicker settings: a 2×2×2 k-mesh, a smearing of 0.2 eV, coarser grids, larger cores for a host's late metals, and plane waves that fade out around 390 eV. r²SCAN's energies are single points at those structures, on a 6×6×6 mesh (interpolated from a coarser one) with that cutoff at 510 eV and a search for lower electronic and magnetic states, and are extrapolated from a smearing of 0.1 eV to none. PBEsol, RPBE and optB86b-vdW gave single points on the coarse mesh, with spin only where r²SCAN has moments and with those structures stretched to each one's own lattice, and take r²SCAN's correction for the mesh.", "definitions": "A solution energy is that of putting one guest atom in the crystal, and is positive where that costs energy. The guest comes from body-centred cubic Nb. A removed host atom goes to a reservoir at either of two limits. Each is where the host meets that pure element (hexagonal close-packed Hf; N₂ gas) or, if that comes first, where the other element's vacancies cost nothing. Each method has its own limits, which are named as in r²SCAN. These are outer bounds, which ignore antisites, the host's other compounds and any that the guest would form. A relaxation volume is by how much the defect would swell a free crystal, from the cell's pressure. The strain energy is roughly what that swelling would take off the solution energy, and hasn't been taken off. A route's highest saddle includes the making of any vacancy, and so is its activation energy in equilibrium, along its easiest direction. Routes and sites that aren't listed aren't compared, and may be lower.", "known_errors": "These solution energies haven't been checked against measurements. Interstitials' barriers in compounds haven't been checked against measurements. In compounds, activation energies were on average 51% off the measured ones, and 9 of 10 were too high. That misses our mark for the values. In tests, a final mesh 1.6 times as dense moved 9 solution energies by 0.03 eV on average (0.9% of their size, and 0.06 eV at most). Cells of twice the size moved 15 solution energies by 0.05 eV on average (1.4% of their size, and 0.19 eV at most). VASP in our DFT code's place moved 9 solution energies by 0.01 eV on average (0.3% of their size, and 0.03 eV at most).", "host": {"name": "HfN", "structure": "rock salt", "space_group": "Fm-3m (225)", "r²SCAN lattice constants, Å": [4.526, 4.526, 4.526], "r²SCAN bulk modulus, GPa": 282, "supercell": "128 sites, at least 12.8 Å from their images", "formation energy, eV per atom": {"r²SCAN": -1.88, "PBEsol": -1.88, "RPBE": -1.46, "optB86b-vdW": -1.88}, "r²SCAN mean Bader charges, e": {"Hf": 2.02, "N": -2.02}, "r²SCAN chemical potentials, in eV from the pure elements'": {"Hf-rich (where N vacancies cost nothing)": {"Hf": -0.43, "N": -3.33}, "N-rich (where Hf vacancies cost nothing)": {"Hf": -1.31, "N": -2.44}}}, "sites": {"on the Hf site": {"solution energy, eV": {"against pure Hf": {"r²SCAN": 1.23, "PBEsol": 1.27, "RPBE": 1.14, "optB86b-vdW": 1.24}, "Hf-rich (where N vacancies cost nothing)": {"r²SCAN": 0.8, "PBEsol": 0.93, "RPBE": 0.77, "optB86b-vdW": 0.93}, "N-rich (where Hf vacancies cost nothing)": {"r²SCAN": -0.09, "PBEsol": -0.97, "RPBE": 0.0, "optB86b-vdW": -0.73}}, "agreement": "r²SCAN, PBEsol, RPBE and optB86b-vdW put its value against pure Hf from 1.14 to 1.27 eV, a spread of 11% of r²SCAN's value.", "in r²SCAN": {"guest's nearest atoms' distances, Å": {"N": [2.31, 2.31, 2.31, 2.31, 2.31, 2.31]}, "guest's Bader charge, e": 1.41, "guest's Bader volume, Å³": 13.0, "guest's moment, μB": 0.0, "relaxation volume, Å³": -1.2, "those distances in the perfect crystal, Å": {"N": [2.26, 2.26, 2.26, 2.26, 2.26, 2.26]}, "guest's distance from the site, Å": 0.0, "largest move of a host atom, Å": 0.05, "strain energy of the fixed cell, eV": 0.0, "atoms around the guest (x y z from it, Å)": "N -2.31 0.00 0.00; N 0.00 0.00 -2.31; N 0.00 -2.31 0.00; N 0.00 2.31 0.00; N 0.00 0.00 2.31; N 2.31 0.00 0.00; Hf -2.24 0.00 -2.24; Hf -2.24 -2.24 0.00; Hf 0.00 -2.24 -2.24; Hf -2.24 2.24 0.00; Hf 0.00 2.24 2.24; Hf 0.00 2.24 -2.24; Hf 2.24 2.24 0.00; Hf -2.24 0.00 2.24; Hf 2.24 0.00 2.24; Hf 2.24 0.00 -2.24; Hf 0.00 -2.24 2.24; Hf 2.24 -2.24 0.00"}}, "added, as an interstitial": {"solution energy, eV": {"r²SCAN": 11.19, "PBEsol": 11.31, "RPBE": 10.61, "optB86b-vdW": 11.06}, "agreement": "r²SCAN, PBEsol, RPBE and optB86b-vdW put it from 10.61 to 11.31 eV, a spread of 6% of r²SCAN's value.", "in r²SCAN": {"form": "The guest lies off the sites, 1.13 Å from the nearest. Empty or shared site: Hf (1.1 Å from the guest). An atom of Hf (2.3 Å from the guest) lies off the sites, 2.06 Å from an atom of N.", "guest's nearest atoms' distances, Å": {"N": [2.06, 2.06, 2.06], "Hf": [2.25, 2.6, 2.6, 2.6]}, "guest's Bader charge, e": 0.62, "guest's Bader volume, Å³": 13.2, "guest's moment, μB": 0.0, "relaxation volume, Å³": 28.3, "atoms around the guest (x y z from it, Å)": "N -1.89 0.59 0.59; N 0.59 -1.89 0.59; N 0.59 0.59 -1.89; Hf 1.30 1.30 1.30; Hf -1.78 -1.78 0.67; Hf 0.67 -1.78 -1.78; Hf -1.78 0.67 -1.78; N -1.68 -1.68 -1.68; Hf -1.54 0.64 2.83; Hf 0.64 -1.54 2.83; Hf -1.53 2.83 0.64; Hf 0.64 2.83 -1.54; Hf 2.83 -1.54 0.64; Hf 2.83 0.64 -1.54; N 0.73 3.20 0.73; N 3.20 0.73 0.73; N 0.73 0.73 3.20", "strain energy of the fixed cell, eV": 0.47}}}, "compared": {"Hf-rich (where N vacancies cost nothing)": {"lowest of these sites": {"r²SCAN": "Hf site", "PBEsol": "Hf site", "RPBE": "Hf site", "optB86b-vdW": "Hf site"}, "each route's highest saddle over the guest on its lowest site, eV": {"as an interstitial": {"r²SCAN": 12.06, "PBEsol": 11.8, "RPBE": 11.32, "optB86b-vdW": 11.59}, "by Hf vacancies": {"r²SCAN": 5.42, "PBEsol": 6.61, "RPBE": 5.02, "optB86b-vdW": 6.22}}, "lowest of these routes": {"r²SCAN": "by Hf vacancies", "PBEsol": "by Hf vacancies", "RPBE": "by Hf vacancies", "optB86b-vdW": "by Hf vacancies"}}, "N-rich (where Hf vacancies cost nothing)": {"lowest of these sites": {"r²SCAN": "Hf site", "PBEsol": "Hf site", "RPBE": "Hf site", "optB86b-vdW": "Hf site"}, "each route's highest saddle over the guest on its lowest site, or in a pair with a vacancy where that lies lower, eV": {"as an interstitial": {"r²SCAN": 12.97, "PBEsol": 13.75, "RPBE": 12.13, "optB86b-vdW": 13.29}, "by Hf vacancies": {"r²SCAN": 4.56, "PBEsol": 4.76, "RPBE": 4.3, "optB86b-vdW": 4.61}}, "such a pair's depth under the lowest site, with its vacancy paid for and with no clusters, eV": {"on Hf sites": {"r²SCAN": 0.03, "PBEsol": 0.05, "RPBE": 0.04, "optB86b-vdW": 0.04}}, "lowest of these routes": {"r²SCAN": "by Hf vacancies", "PBEsol": "by Hf vacancies", "RPBE": "by Hf vacancies", "optB86b-vdW": "by Hf vacancies"}}}, "run_times": ["r²SCAN relaxation of the perfect supercell, in our DFT code (128 atoms): 129 s on 16 vCPUs (AMD EPYC).", "r²SCAN single points at the full cutoff, on the fine mesh with a search for lower electronic states, and on the coarse mesh, in our DFT code, 5 runs (128 to 129 atoms): 48 to 66 s each on one H100.", "single points in PBEsol, RPBE, optB86b-vdW, in our DFT code (128 atoms): 206 s on 8 vCPUs (AMD EPYC).", "relaxations of a reference crystal or molecule in each functional, in our DFT code, 8 runs (1 to 2 atoms): 7 to 22 s each on 8 vCPUs (AMD EPYC).", "a search for single sites' forms with the learned potential PET-OMat-S 1.0, which only proposes structures (128 atoms): 46 s on 4 vCPUs (Intel Xeon).", "r²SCAN relaxations of one site, in our DFT code (128 atoms): 518 s on 8 vCPUs (AMD EPYC 9755).", "single points in PBEsol, RPBE, optB86b-vdW, in our DFT code, 2 runs (128 to 129 atoms): 13 to 45 s each on one H100.", "a search for forms and paths with the learned potential PET-OMat-S 1.0, which only proposes structures (129 atoms): 672 s on 8 vCPUs (Intel Xeon).", "a stretch of the search for the lowest path, which is many r²SCAN relaxations and elastic bands, in our DFT code (129 atoms): 230 s on one H100."]}